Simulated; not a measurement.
{"formula": "ScFeCoB2", "space_group": "I-4m2", "property": "orbital make-up of the electronic states", "method": {"name": "r²SCAN, with Löwdin's projections of the states", "program": "our DFT code", "known_error": "In our tests on 61 crystals, our DFT code and VASP agreed within 0.05 eV on a centre and 1 point on a share nine times in ten, but another choice of orbitals often changes a share by 10 to 60% of itself, and typically moves a centre by 0.1 eV, or by 0.3 for an early metal's d and 0.7 for a metal's p."}, "notes": ["Our DFT code projects the states on free atoms' orbitals, made orthogonal by Löwdin's method, and our own script averages over energy, so counts and shares are approximate.", "A shell's centre is the mean energy of the middle 80% of its filled states, over all its element's atoms, and its marks are the means around their 10% and 90% points. Its count includes its share of the bonds, so a formally empty shell has one too.", "Energies are from the Fermi level, and states are counted down to −12 eV, or −17 for Sc 3d and B 2p. A shell may have gaps between its marks, so its centre is a mean and needn't be a level. Weight in a distant band can pull a mark far out, and the centre too.", "Densities of states are of both spins, and are converged to about 5%, except beside narrow peaks and in dips. Those at the Fermi level are averaged over about 0.1 eV, so beside a steep edge they take in its tail.", "The rest of the states lies in shells that aren't named, such as most elements' outer s, or in no orbital, as between the atoms. Most metals' empty p shells aren't projected on, so their neighbours' counts and shares take in part of that weight.", "The d shell of Sc is wide enough to take in part of the neighbours' states, so its weight in the filled states and at the Fermi level can be too high.", "The remaining notes are on the crystal's structure and ground state.", "r²SCAN puts the magnetic metals Cr, Fe and Co too low in energy beside many of their compounds, so one that has been made can seem unstable, most of all where that element is among its competing phases.", "r²SCAN can give a metal moments that are too large, or that the real one lacks, and can choose the wrong order."], "values": {"filled_shells": {"Sc 3d": {"electrons_per_atom": 1.9, "centre_eV": -2.98, "lower_mark_eV": -7.6, "upper_mark_eV": -0.5}, "Fe 3d": {"electrons_per_atom": 6.7, "centre_eV": -3.06, "lower_mark_eV": -5.2, "upper_mark_eV": -1.2}, "Co 3d": {"electrons_per_atom": 7.8, "centre_eV": -2.49, "lower_mark_eV": -4.6, "upper_mark_eV": -0.9}, "B 2p": {"electrons_per_atom": 2.7, "centre_eV": -3.7, "lower_mark_eV": -6.8, "upper_mark_eV": -1.1}}, "states_at_the_fermi_level_per_eV_per_atom": 0.38, "mean_states_per_eV_per_atom_in_ranges_from_the_fermi_level": {"−1.5 to 0 eV": 0.54, "−0.3 to 0 eV": 0.38, "0 to 0.3 eV": 0.49, "0 to 1.5 eV": 0.67}, "shares_at_the_fermi_level_percent": {"Co 3d": 29, "Fe 3d": 22, "Sc 3d": 21, "B 2p": 20, "the rest": 7}, "states_at_the_fermi_level_per_eV_per_atom_of_its_element": {"Sc 3d": 0.41, "Fe 3d": 0.43, "Co 3d": 0.56, "B 2p": 0.19}}, "structure": {"cell": {"a": 3.392, "c": 8.93}, "sites": [["Sc", "2a", 0, 0, 0], ["Fe", "2c", 0, 0.5, 0.25], ["Co", "2d", 0, 0.5, 0.75], ["B", "4e", 0, 0, 0.3956]], "relaxed_in": "r²SCAN", "starting_structure": "a calculated one from the Open Quantum Materials Database"}, "ground_state": {"method": "r²SCAN", "program": "our DFT code", "energy_above_hull_meV_per_atom": 138, "magnetic_order": "ferromagnetic"}, "notes_on_the_results": {"notes": ["Within 1.5 eV of the Fermi level the density of states, per eV and atom and averaged over about 0.1 eV, is highest (0.88) at +1.05 eV. Within 1.5 eV of the Fermi level it is lowest (0.37) at −0.05 eV."]}, "run_times": {"this_property": ["Our DFT code, r²SCAN single point with density of states (5 atoms, 11×11×11 k-mesh, 21×21×21 k-mesh for the density of states, spin-polarised): 33 s on 16 vCPUs (AMD EPYC)."]}}